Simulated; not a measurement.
{"formula": "La6Bi3As2Se", "space_group": "C2/m", "property": "electric field gradients and quadrupole couplings", "method": {"name": "r²SCAN+rVV10", "program": "dft", "known_error": "In our tests on 74 crystals, 83 quadrupole couplings of various elements lay typically 10% from the measured ones, and within 25% four times in five, though small ones can be far off."}, "notes": ["The gradients are for atoms at rest. Vzz is the tensor's principal value of largest size. A coupling is the size of eQVzz/h, for the isotope's tabulated quadrupole moment Q (Stone, IAEA, INDC(NDS)-0833, 2021, and for Bi arXiv:2503.19488). A site's number counts its element's sites in the structure's order. The gradients are calculated with harder PAW data than usual, which can change the gradients at elements other than Bi by about a tenth.", "Spin–orbit coupling is left out, which can move the gradients at and beside Bi. In our tests it moved some heavy elements' by next to nothing, and Bi's in Bi₂Se₃ by over half."], "caution": "Some of these results are doubtful; see the notes after them.", "values": {"sites": {"La1": {"Vzz_1e21_V_per_m2": 4.5, "asymmetry": 0.13, "isotope": "139La", "quadrupole_coupling_size_MHz": 22.4, "highest_NQR_line_MHz": 4.8}, "La2": {"Vzz_1e21_V_per_m2": 0.74, "asymmetry": 0.14, "isotope": "139La", "quadrupole_coupling_size_MHz": 3.71, "highest_NQR_line_MHz": 0.793}, "La3": {"Vzz_1e21_V_per_m2": -4.75, "asymmetry": 0.21, "isotope": "139La", "quadrupole_coupling_size_MHz": 23.7, "highest_NQR_line_MHz": 5.05}, "Bi1": {"Vzz_1e21_V_per_m2": -3.14, "asymmetry": 0.52, "Vzz_axis": "along b", "isotope": "209Bi", "quadrupole_coupling_size_MHz": 32.0, "highest_NQR_line_MHz": 5.22}, "Bi2": {"Vzz_1e21_V_per_m2": -2.54, "asymmetry": 0.9, "Vzz_axis": "at 33° to its shortest bond (to La)", "isotope": "209Bi", "quadrupole_coupling_size_MHz": 25.9, "highest_NQR_line_MHz": 4.02}, "As": {"Vzz_1e21_V_per_m2": -0.99, "asymmetry": 0.34, "isotope": "75As", "quadrupole_coupling_size_MHz": 7.43, "highest_NQR_line_MHz": 3.79}, "Se": {"Vzz_1e21_V_per_m2": -1.9, "asymmetry": 0.48}}}, "structure": {"cell": {"a": 19.687, "b": 4.505, "c": 9.042, "beta": 103.49}, "sites": [["La", "4i", 0.1652, 0, 0.5962], ["La", "4i", 0.1712, 0, 0.073], ["La", "4i", 0.4948, 0, 0.2544], ["Bi", "2a", 0, 0, 0], ["Bi", "4i", 0.3349, 0, 0.6662], ["As", "4i", 0.3339, 0, 0.1678], ["Se", "2c", 0, 0, 0.5]], "relaxed_in": "r²SCAN+rVV10", "starting_structure": "a calculated one from the Alexandria database"}, "ground_state": {"method": "r²SCAN+rVV10", "program": "dft", "energy_above_hull_meV_per_atom": 34, "magnetic_order": "none"}, "notes_on_the_results": {"notes": ["At Bi1, a coarser mesh of k-points changes the gradient by 5%.", "By Löwdin's projections, Bi1's p orbital along the axis of Vzz holds 1.27 electrons, and the two across it 1.28 each on average; Bi2's p orbital along the axis of Vzz holds 1.28 electrons, and the two across it 1.28 each on average. These counts move charge from anions to cations, so they compare only between sites with like neighbours, and to about 0.03 electron. In our tests an imbalance of under 0.2 electron followed the gradient poorly.", "At La1, La2, La3, As and Se, a coarser mesh of k-points may change the gradient by up to a quarter, or by 0.04 × 10²¹ V/m² where it is small.", "Where the asymmetry is near 1, Vzz's sign and axis say little."]}, "run_times": {"this_property": ["r²SCAN+rVV10 single point with electric field gradients, 2 runs (12 atoms, 800 eV cutoff): 78 s (270 k-points) and 1.9 min (525 k-points) on 16 vCPUs (AMD EPYC).", "r²SCAN+rVV10 single point (12 atoms, 270 k-points): 34 s on 16 vCPUs (AMD EPYC).", "Together these used 61 vCPU-minutes."]}}